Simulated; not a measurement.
{"formula": "Lu2Si2O7", "space_group": "C2/m", "property": "surface energy and band edges", "of": {"face": "(0 1 0)", "termination": "Lu, with 2 O at 0.36 Å beneath it as cut"}, "method": {"name": "r²SCAN on a slab, with HSE06 for the band edges that are marked so", "program": "dft", "known_error": "In our tests on ten faces, ionisation energies were on average 0.4 eV off in HSE06 and 0.8 in r²SCAN, and up to 1.1 and 1.7 too low (MgO), and seven faces' affinities 0.3 and 0.4 eV off on average, and up to 0.9 and 1.2; the surface energy is untested."}, "notes": ["The band edges are the crystal's own, and leave out the face's states in the gap.", "The cut breaks 12.8 Lu–O (2.20 Å) bonds per nm², for the two new faces together.", "The slab is bare and stoichiometric. A learned potential (PET-OMat) chose its cut and starting positions, from which r²SCAN relaxed it, with its middle held. A reconstruction may have been missed.", "The remaining notes are on the crystal's structure and ground state.", "The gap in r²SCAN is typically 20 to 30% too narrow, by our tests."], "structure": {"cell": {"a": 6.758, "b": 8.83, "c": 4.727, "beta": 102.08}, "sites": [["Lu", "4g", 0, 0.3075, 0], ["Si", "4i", 0.22, 0, 0.4114], ["O", "2c", 0, 0, 0.5], ["O", "4i", 0.3846, 0, 0.7154], ["O", "8j", 0.2362, 0.1516, 0.2197]], "relaxed_in": "r²SCAN", "starting_structure": "a measured one from the Crystallography Open Database", "slab": {"atoms": 55, "thickness_A": 22.1, "surface_cell": {"a": 4.73, "b": 6.76, "gamma": 77.9}}}, "values": {"surface_energy_J_per_m2": 1.54, "ionisation_energy_eV": 5.81, "electron_affinity_eV": 0.5, "ionisation_energy_hse06_eV": 6.62, "electron_affinity_hse06_eV": 0.08, "gap_at_face_eV": 4.27, "filled_surface_states_above_valence_top_eV": 0.39, "empty_surface_states_below_conduction_bottom_eV": 0.65, "tensile_surface_stress_averaged_over_directions_N_per_m": 0.5, "outer_atoms_move_out_from_slab_middle_A": {"Lu": -0.25}}, "ground_state": {"method": "r²SCAN", "program": "dft", "energy_above_hull_meV_per_atom": 0, "magnetic_order": "none"}, "run_times": {"this_property": ["The learned potential PET-OMat, screening and relaxations of candidate slabs, 3 runs (at most 128 atoms): from 54 s (1 face) to 8.8 min (14 faces) on 16 vCPUs (Intel Xeon), summing to 12 min.", "r²SCAN relaxation in a fixed cell, 6 runs (cell with vacuum): from 37 s (22 atoms, 12 k-points, 6 steps) to 3.4 min (66 atoms, 9 k-points, 6 steps) on 16 vCPUs, summing to 12 min.", "r²SCAN single point, 7 runs: from 4 s (11 atoms, 90 k-points) to 23 s (33 atoms, 15 k-points, cell with vacuum) on 4 vCPUs (AMD EPYC), summing to 71 s.", "r²SCAN single point, 5 runs (cell with vacuum): from 10 s (33 atoms, 20 k-points) to 66 s (66 atoms, 12 k-points) on 16 vCPUs, summing to 2.9 min.", "r²SCAN single point with band energies, 3 runs (cell with vacuum): from 52 s (55 atoms, 15 k-points, bands at 29 k-points) to 2.3 min (66 atoms, 12 k-points, bands at 29 k-points) on 16 vCPUs (AMD EPYC), summing to 4.2 min.", "r²SCAN single point with band energies, 2 runs (11 atoms, bands at 1 k-point): 3 s (54 k-points) and 4 s (36 k-points) on 4 vCPUs (AMD EPYC).", "HSE06 single point with band energies (11 atoms, 36 k-points, bands at 2 k-points): 16 s on 16 vCPUs (AMD EPYC).", "HSE06 single point, 3 runs (cell with vacuum): from 2.5 min (22 atoms, 9 k-points) to 8.8 min (33 atoms, 6 k-points) on 16 vCPUs, summing to 17 min.", "Together these used 13 vCPU-hours.", "These runs were for 3 cuts of its faces together."]}}